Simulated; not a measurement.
{"series": "On fluorinated bixbyite In₂O₃(111), with 3.4 F per nm², one In atom takes one HCOO after another", "what_changes": "their number", "about": "These values are gathered from the members' own records, and the series may have further members that aren't given here. A pair of members is compared in the methods that have both. The methods disagree on it if two put it in opposite orders, each by more than any stated margin, and it's otherwise too close to tell if one is within that margin. Signs are counted likewise. A percentage is null where the mean size is within the margin. Agreement between methods doesn't show that they're right.", "quantities": [{"quantity": "the energy to take up the last ligand from its acid, in eV", "methods_and_checks": ["A model of a step in thermal atomic layer etching. Materials and reagents are varied systematically, so this pair needn't be a known or workable etch. Each value is the energy of its equation's right side less the left, so a large positive one is a very unfavourable step. What isn't in square brackets is a gas. Each gas is the one written molecule, though some would condense or form dimers, as those of Al and Ga do strongly. Plane-wave PAW DFT, with no zero-point terms. Learned potentials proposed the structures, r²SCAN+rVV10 converged them, and any other method is a single point on those. RPBE has no dispersion term, so can put a state that dispersion binds, as it does a large adsorbed molecule, far too high. This sort missed our check against the temperatures at which chlorosilanes and TiCl₄ begin to etch fluoride powders, which tests only an order. Over 17 cases, the energy of an atom's whole removal from one flat face in r²SCAN+rVV10 put 28 of 38 like pairs (74%) in the measured order, where the mark was 75% and chance gives 50%. Those cases rest on seven slabs, and no other ligand or sort of surface was tested. With two or more ligands on the atom, one search alone can miss a far lower form. "], "members": [{"member": "1", "note": "[surface] + HCOOH → [In with 1 HCOO] + HF. By a learned potential, the surface with 1 HCOO on its In atom and 1 F fewer is metastable by about 0.5 eV.", "r²SCAN+rVV10": -0.04, "HSE06-D3(BJ)": -0.11, "rev-vdW-DF2": 0.07, "RPBE": 0.48, "ωB97M-V": -0.11}, {"member": "2", "note": "[In with 1 HCOO] + HCOOH → [In with 2 HCOO] + HF. By a learned potential, the surface with 2 HCOO on its In atom and 2 F fewer is metastable by about 1.1 eV.", "r²SCAN+rVV10": 0.0, "HSE06-D3(BJ)": -0.05, "rev-vdW-DF2": 0.11, "RPBE": 0.56, "ωB97M-V": -0.06}, {"member": "3", "note": "[In with 2 HCOO] + HCOOH → [In with 3 HCOO] + HF. By a learned potential, the surface with 3 HCOO on its In atom and 3 F fewer is metastable by about 1.6 eV.", "r²SCAN+rVV10": 0.0, "HSE06-D3(BJ)": -0.04, "rev-vdW-DF2": 0.11, "RPBE": 0.59, "ωB97M-V": -0.06}], "agreement": {"margin": 0.03, "all methods but RPBE": {"on_each_member's_sign": {"agree": 0, "disagree": 3}, "on_each_pair's_order": {"agree": 2, "disagree": 0, "too_close_to_tell": 1}}, "all methods": {"on_each_member's_sign": {"agree": 0, "disagree": 3}, "on_each_pair's_order": {"agree": 2, "disagree": 0, "too_close_to_tell": 1}}, "HSE06-D3(BJ) against r²SCAN+rVV10": {"on_each_member's_sign": {"agree": 1, "disagree": 0, "too_close_to_tell": 2}, "on_each_pair's_order": {"agree": 2, "disagree": 0, "too_close_to_tell": 1}, "mean_difference": -0.0533, "mean_absolute_difference_as_percent_of_the_mean_size": null, "mean_absolute_difference_in_changes_between_members_as_percent_of_their_mean_size": null}, "rev-vdW-DF2 against r²SCAN+rVV10": {"on_each_member's_sign": {"agree": 0, "disagree": 1, "too_close_to_tell": 2}, "on_each_pair's_order": {"agree": 2, "disagree": 0, "too_close_to_tell": 1}, "mean_difference": 0.11, "mean_absolute_difference_as_percent_of_the_mean_size": null, "mean_absolute_difference_in_changes_between_members_as_percent_of_their_mean_size": null}, "ωB97M-V against r²SCAN+rVV10": {"on_each_member's_sign": {"agree": 1, "disagree": 0, "too_close_to_tell": 2}, "on_each_pair's_order": {"agree": 2, "disagree": 0, "too_close_to_tell": 1}, "mean_difference": -0.0633, "mean_absolute_difference_as_percent_of_the_mean_size": null, "mean_absolute_difference_in_changes_between_members_as_percent_of_their_mean_size": null}, "RPBE against r²SCAN+rVV10": {"on_each_member's_sign": {"agree": 0, "disagree": 1, "too_close_to_tell": 2}, "on_each_pair's_order": {"agree": 2, "disagree": 0, "too_close_to_tell": 1}, "mean_difference": 0.557, "mean_absolute_difference_as_percent_of_the_mean_size": null, "mean_absolute_difference_in_changes_between_members_as_percent_of_their_mean_size": null}}}, {"quantity": "the energy for the atom to leave with its ligands, in eV", "methods_and_checks": ["A model of a step in thermal atomic layer etching. Materials and reagents are varied systematically, so this pair needn't be a known or workable etch. Each value is the energy of its equation's right side less the left, so a large positive one is a very unfavourable step. What isn't in square brackets is a gas. Each gas is the one written molecule, though some would condense or form dimers, as those of Al and Ga do strongly. Plane-wave PAW DFT, with no zero-point terms. Learned potentials proposed the structures, r²SCAN+rVV10 converged them, and any other method is a single point on those. RPBE has no dispersion term, so can put a state that dispersion binds, as it does a large adsorbed molecule, far too high. This sort missed our check against the temperatures at which chlorosilanes and TiCl₄ begin to etch fluoride powders, which tests only an order. Over 17 cases, the energy of an atom's whole removal from one flat face in r²SCAN+rVV10 put 28 of 38 like pairs (74%) in the measured order, where the mark was 75% and chance gives 50%. Those cases rest on seven slabs, and no other ligand or sort of surface was tested. With two or more ligands on the atom, one search alone can miss a far lower form. "], "members": [{"member": "1", "note": "[In with 1 HCOO] → [vacancy] + InF₂(HCOO). By a learned potential, the surface with 1 HCOO on its In atom and 1 F fewer is metastable by about 0.5 eV.", "r²SCAN+rVV10": 6.05, "HSE06-D3(BJ)": 5.67, "rev-vdW-DF2": 4.91, "RPBE": 2.97, "ωB97M-V": 6.17}, {"member": "2", "note": "[In with 2 HCOO] → [vacancy] + InF(HCOO)₂. By a learned potential, the surface with 2 HCOO on its In atom and 2 F fewer is metastable by about 1.1 eV.", "r²SCAN+rVV10": 5.57, "HSE06-D3(BJ)": 5.29, "rev-vdW-DF2": 4.4, "RPBE": 2.14, "ωB97M-V": 5.78}, {"member": "3", "note": "[In with 3 HCOO] → [vacancy] + In(HCOO)₃. By a learned potential, the surface with 3 HCOO on its In atom and 3 F fewer is metastable by about 1.6 eV.", "r²SCAN+rVV10": 5.17, "HSE06-D3(BJ)": 4.99, "rev-vdW-DF2": 3.96, "RPBE": 1.38, "ωB97M-V": 5.47}], "agreement": {"margin": 0.03, "all methods but RPBE": {"on_each_member's_sign": {"agree": 3, "disagree": 0}, "on_each_pair's_order": {"agree": 3, "disagree": 0}}, "all methods": {"on_each_member's_sign": {"agree": 3, "disagree": 0}, "on_each_pair's_order": {"agree": 3, "disagree": 0}}, "HSE06-D3(BJ) against r²SCAN+rVV10": {"on_each_member's_sign": {"agree": 3, "disagree": 0}, "on_each_pair's_order": {"agree": 3, "disagree": 0}, "mean_difference": -0.28, "mean_absolute_difference_as_percent_of_the_mean_size": 5.0, "mean_absolute_difference_in_changes_between_members_as_percent_of_their_mean_size": 22.7}, "rev-vdW-DF2 against r²SCAN+rVV10": {"on_each_member's_sign": {"agree": 3, "disagree": 0}, "on_each_pair's_order": {"agree": 3, "disagree": 0}, "mean_difference": -1.17, "mean_absolute_difference_as_percent_of_the_mean_size": 21.0, "mean_absolute_difference_in_changes_between_members_as_percent_of_their_mean_size": 8.0}, "ωB97M-V against r²SCAN+rVV10": {"on_each_member's_sign": {"agree": 3, "disagree": 0}, "on_each_pair's_order": {"agree": 3, "disagree": 0}, "mean_difference": 0.21, "mean_absolute_difference_as_percent_of_the_mean_size": 3.8, "mean_absolute_difference_in_changes_between_members_as_percent_of_their_mean_size": 20.5}, "RPBE against r²SCAN+rVV10": {"on_each_member's_sign": {"agree": 3, "disagree": 0}, "on_each_pair's_order": {"agree": 3, "disagree": 0}, "mean_difference": -3.43, "mean_absolute_difference_as_percent_of_the_mean_size": 61.3, "mean_absolute_difference_in_changes_between_members_as_percent_of_their_mean_size": 80.7}}}, {"quantity": "the energy of the whole removal from this site, in eV", "methods_and_checks": ["A model of a step in thermal atomic layer etching. Materials and reagents are varied systematically, so this pair needn't be a known or workable etch. Each value is the energy of its equation's right side less the left, so a large positive one is a very unfavourable step. What isn't in square brackets is a gas. Each gas is the one written molecule, though some would condense or form dimers, as those of Al and Ga do strongly. Plane-wave PAW DFT, with no zero-point terms. Learned potentials proposed the structures, r²SCAN+rVV10 converged them, and any other method is a single point on those. RPBE has no dispersion term, so can put a state that dispersion binds, as it does a large adsorbed molecule, far too high. This sort missed our check against the temperatures at which chlorosilanes and TiCl₄ begin to etch fluoride powders, which tests only an order. Over 17 cases, the energy of an atom's whole removal from one flat face in r²SCAN+rVV10 put 28 of 38 like pairs (74%) in the measured order, where the mark was 75% and chance gives 50%. Those cases rest on seven slabs, and no other ligand or sort of surface was tested. With two or more ligands on the atom, one search alone can miss a far lower form. "], "members": [{"member": "1", "note": "[surface] + HCOOH → [vacancy] + InF₂(HCOO) + HF.", "r²SCAN+rVV10": 6.01, "HSE06-D3(BJ)": 5.57, "rev-vdW-DF2": 4.98, "RPBE": 3.45, "ωB97M-V": 6.06}, {"member": "2", "note": "[surface] + 2 HCOOH → [vacancy] + InF(HCOO)₂ + 2 HF.", "r²SCAN+rVV10": 5.52, "HSE06-D3(BJ)": 5.13, "rev-vdW-DF2": 4.58, "RPBE": 3.18, "ωB97M-V": 5.61}, {"member": "3", "note": "[surface] + 3 HCOOH → [vacancy] + In(HCOO)₃ + 3 HF.", "r²SCAN+rVV10": 5.12, "HSE06-D3(BJ)": 4.79, "rev-vdW-DF2": 4.25, "RPBE": 3.02, "ωB97M-V": 5.25}], "agreement": {"margin": 0.03, "all methods but RPBE": {"on_each_member's_sign": {"agree": 3, "disagree": 0}, "on_each_pair's_order": {"agree": 3, "disagree": 0}}, "all methods": {"on_each_member's_sign": {"agree": 3, "disagree": 0}, "on_each_pair's_order": {"agree": 3, "disagree": 0}}, "HSE06-D3(BJ) against r²SCAN+rVV10": {"on_each_member's_sign": {"agree": 3, "disagree": 0}, "on_each_pair's_order": {"agree": 3, "disagree": 0}, "mean_difference": -0.387, "mean_absolute_difference_as_percent_of_the_mean_size": 7.0, "mean_absolute_difference_in_changes_between_members_as_percent_of_their_mean_size": 12.4}, "rev-vdW-DF2 against r²SCAN+rVV10": {"on_each_member's_sign": {"agree": 3, "disagree": 0}, "on_each_pair's_order": {"agree": 3, "disagree": 0}, "mean_difference": -0.947, "mean_absolute_difference_as_percent_of_the_mean_size": 17.1, "mean_absolute_difference_in_changes_between_members_as_percent_of_their_mean_size": 18.0}, "ωB97M-V against r²SCAN+rVV10": {"on_each_member's_sign": {"agree": 3, "disagree": 0}, "on_each_pair's_order": {"agree": 3, "disagree": 0}, "mean_difference": 0.09, "mean_absolute_difference_as_percent_of_the_mean_size": 1.6, "mean_absolute_difference_in_changes_between_members_as_percent_of_their_mean_size": 9.0}, "RPBE against r²SCAN+rVV10": {"on_each_member's_sign": {"agree": 3, "disagree": 0}, "on_each_pair's_order": {"agree": 3, "disagree": 0}, "mean_difference": -2.33, "mean_absolute_difference_as_percent_of_the_mean_size": 42.0, "mean_absolute_difference_in_changes_between_members_as_percent_of_their_mean_size": 51.7}}}]}